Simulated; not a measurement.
{"formula": "Cu2ScO4", "space_group": "I4_1/a", "property": "surface energy and band edges", "of": {"face": "(2 1 1)", "terminations": ["O, with O at 0.13 Å and ScO at 0.23 Å beneath it as cut", "Cu, with O at 0.62 Å beneath it as cut"]}, "method": {"name": "r²SCAN on a slab", "program": "dft", "known_error": "Magnets with a gap are untested, and on ten faces of other crystals ionisation energies were on average 0.8 eV too low in r²SCAN and 0.4 eV off in HSE06, and up to 1.7 and 1.1 too low."}, "notes": ["Those differ slightly, which adds to the error of any difference between the runs, and can by itself fail a check.", "The slab was started in the crystal's magnetic order, and no other was tried at the face.", "The band edges given are the crystal's own.", "The surface stress is rough: in our test on one face of a metal, it went from 0.8 to 1.9 N/m with the mesh and the thickness.", "The moments are sizes, for each element's outermost atoms, however deep those lie. Each is within a sphere whose radius is about 0.4 of its atom's shortest bond, so a change in that bond at the face changes the value by that alone.", "The cut breaks 10.0 Sc–O (2.20 to 2.26 Å) and 6.7 Cu–O (1.82 to 1.85 Å) bonds per nm², for the two new faces together.", "The slab's two sides differ, so its energy and stress are their means, and any pair of numbers is in the order of the terminations.", "The slab's atoms weren't shaken in DFT, so any distortion that orders the orbitals at the face may have been missed. In our tests with a U on six faces whose ions have a choice of orbitals, shaking lowered two surface energies, by 12 and 23%.", "The slab is bare and stoichiometric. A learned potential (PET-OMat) chose its cut and starting positions, from which r²SCAN relaxed it, with its middle held. A reconstruction may have been missed.", "The remaining notes are on the crystal's structure and ground state.", "r²SCAN can choose the wrong magnetic order, or give one to a crystal that really has none."], "caution": "Some of these results are doubtful; see the notes after them.", "structure": {"origin_choice": 2, "cell": {"a": 5.434, "c": 9.365}, "sites": [["Cu", "8c", 0, 0, 0], ["Sc", "4b", 0, 0.25, 0.625], ["O", "16f", 0.1547, 0.0546, 0.8219]], "relaxed_in": "r²SCAN", "starting_structure": "a calculated one from the Alexandria database", "slab": {"atoms": 112, "thickness_A": 18.4, "surface_cell": {"a": 6.11, "b": 9.92, "gamma": 98.6}}}, "values": {"mean_surface_energy_J_per_m2": 1.35, "ionisation_energy_eV": [5.64, 5.09], "electron_affinity_eV": [5.26, 4.71], "work_function_eV": [5.46, 4.91], "mean_tensile_surface_stress_averaged_over_directions_N_per_m": 3.0, "outer_atoms_move_out_from_slab_middle_A": [{"O": -0.1}, {"Cu": -0.34}], "moment_within_spheres_of_topmost_atoms_μB": [{"Cu": {"least": 0.01, "greatest": 0.53}}, {"Cu": 0.38}], "their_moment_within_spheres_in_the_crystal_μB": [{"Cu": {"least": 0.02, "greatest": 0.57}}, {"Cu": 0.02}]}, "ground_state": {"method": "r²SCAN", "program": "dft", "energy_above_hull_meV_per_atom": 5, "magnetic_order": "antiferromagnetic"}, "notes_on_the_results": {"notes": ["Relaxing forms new Cu–O bonds of 2.03 Å in place of severed ones.", "The slab has no gap. That may be because its faces have states of their own or charge passes between them, but also because its d or f electrons have filled other orbitals than in the crystal, so all its values are doubtful.", "A calculation of the band edges in HSE06 failed.", "Another cut of this face gives 1.35 J/m², as the mean of its two sides.", "The remaining notes are on the crystal's structure and ground state.", "In its magnetic order, a distortion strains the crystal by up to 2.2% and shifts atoms by up to 0.04 Å, which is averaged out in the structure that is given.", "Without a U, the gap in r²SCAN of a compound with moments on an open d shell can be several times too narrow."]}, "run_times": {"this_property": ["The learned potential PET-OMat, first guess at the structure, which DFT may not use (14 atoms): 8 s on 4 vCPUs (Intel Xeon).", "The learned potential PET-OMat, screening and relaxations of candidate slabs, 3 runs (at most 96 atoms): from 2.3 min (1 face) to 6.3 min (12 faces) on 16 vCPUs (AMD EPYC), summing to 11 min.", "r²SCAN single point, 2 runs (112 atoms, 15 k-points, spin-polarised, cell with vacuum): 48 to 56 min each on 16 vCPUs (AMD EPYC).", "r²SCAN single point, 17 runs (spin-polarised): from 13 s (14 atoms, 225 k-points) to 13 min (70 atoms, 54 k-points, cell with vacuum) on 16 vCPUs, summing to 52 min.", "r²SCAN single point, 7 runs (spin-polarised, cell with vacuum): from 6.8 min (70 atoms, 81 k-points) to 17 min (112 atoms, 54 k-points) on 32 vCPUs (AMD EPYC), summing to 80 min.", "r²SCAN relaxation in a fixed cell, 9 runs (spin-polarised, cell with vacuum): from 1.7 min (42 atoms, 16 k-points, 5 steps) to 15 min (70 atoms, 24 k-points, 10 steps) on 16 vCPUs, summing to 53 min.", "r²SCAN relaxation in a fixed cell, 2 runs (112 atoms, 24 k-points, spin-polarised, cell with vacuum): 8.0 min (6 steps) and 8.6 min (7 steps) on 32 vCPUs (AMD EPYC).", "HSE06 single point with band energies (14 atoms, 60 k-points, bands at 7 k-points, spin-polarised): 49 s on 16 vCPUs (AMD EPYC).", "r²SCAN single point with band energies (14 atoms, 60 k-points, bands at 1 k-point, spin-polarised): 19 s on 4 vCPUs (AMD EPYC).", "r²SCAN single point with band energies, 2 runs (spin-polarised): 11 s (14 atoms, 128 k-points, bands at 1 k-point) and 5.3 min (70 atoms, 30 k-points, bands at 29 k-points, cell with vacuum) on 16 vCPUs (AMD EPYC).", "HSE06 single point, unfinished, 2 runs (70 atoms, 12 k-points, spin-polarised, cell with vacuum): 5.0 h each on 32 vCPUs (AMD EPYC).", "HSE06 single point, unfinished (42 atoms, 16 k-points, spin-polarised, cell with vacuum): 5.0 h on 16 vCPUs (AMD EPYC).", "HSE06 single point, with its SCF unconverged (70 atoms, 12 k-points, spin-polarised, cell with vacuum): 15 min on 32 vCPUs (AMD EPYC).", "HSE06 single point, with its SCF unconverged (42 atoms, 9 k-points, spin-polarised, cell with vacuum): 5.7 min on 16 vCPUs (AMD EPYC).", "HSE06 single point (42 atoms, 9 k-points, spin-polarised, cell with vacuum): 36 min on 16 vCPUs (AMD EPYC).", "Together these used 530 vCPU-hours.", "These runs were for 4 cuts of its faces together."]}}